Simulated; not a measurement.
{"formula": "Rb2PaS3", "space_group": "C2/m", "property": "electric field gradients and quadrupole couplings", "method": {"name": "r²SCAN+rVV10", "program": "dft", "known_error": "In our tests on 74 crystals, none a known magnet or with a U, 83 quadrupole couplings lay typically 10% from the measured ones, but small ones can be far off, and in four salts with nearly degenerate d orbitals Fe's Mössbauer splittings were mostly 1.6 to 3 times too large."}, "notes": ["The gradients are for atoms at rest. Vzz is the tensor's principal value of largest size. A coupling is the size of eQVzz/h, for the isotope's tabulated quadrupole moment Q (Stone, IAEA, INDC(NDS)-0833, 2021). A site's number counts its element's sites in the structure's order.", "Spin–orbit coupling is left out, which can move the gradients at and beside Pa. In our tests it moved some heavy elements' by next to nothing, and Bi's in Bi₂Se₃ by over half.", "The gradients are those of the magnetic state, whose order, uneven filling of the orbitals or slight distortion can give a site a gradient or an asymmetry that the structure's symmetry forbids. Where it makes a site's atoms differ, the largest is given. An NQR line leaves out the hyperfine field of that order, which would split it.", "The remaining notes are on the crystal's structure and ground state.", "Few compounds of Pa have been made, so a missing competing phase is likelier than usual.", "A partly filled 5f shell has several states in r²SCAN, and a calculation can end in one that is up to 0.1 eV per atom above the lowest, with another gap and another ranking of the magnetic orders.", "r²SCAN puts the filled 5f levels of protactinium too high and the empty ones too low, so the real gap may be much wider than r²SCAN's.", "With spin–orbit coupling a gap in r²SCAN+rVV10 is usually too narrow, so it needn't be nearer the real one than the gap without.", "r²SCAN+rVV10 can choose the wrong magnetic order, or give one to a crystal that really has none."], "caution": "The crystal's structure or ground state is in some doubt; see the notes after the results.", "structure": {"cell": {"a": 7.428, "b": 12.815, "c": 7.993, "beta": 108.19}, "sites": [["Rb", "2a", 0, 0, 0], ["Rb", "2d", 0, 0.5, 0.5], ["Rb", "4g", 0, 0.3484, 0], ["Pa", "4h", 0, 0.1679, 0.5], ["S", "4i", 0.1882, 0, 0.6976], ["S", "8j", 0.2403, 0.1904, 0.2967]], "relaxed_in": "r²SCAN+rVV10", "starting_structure": "a calculated one from the Alexandria database"}, "values": {"sites": {"Rb1": {"Vzz_1e21_V_per_m2": -8.11, "asymmetry": 0.37, "Vzz_axis": "at 17° to its shortest bond (to S)", "isotope": "87Rb", "quadrupole_coupling_size_MHz": 26.2, "highest_NQR_line_MHz": 13.4}, "Rb2": {"Vzz_1e21_V_per_m2": 4.89, "asymmetry": 0.18, "Vzz_axis": "at 63° to its shortest bond (to S)", "isotope": "87Rb", "quadrupole_coupling_size_MHz": 15.8, "highest_NQR_line_MHz": 7.93}, "Rb3": {"Vzz_1e21_V_per_m2": -6.16, "asymmetry": 0.23, "Vzz_axis": "at 39° to its shortest bond (to S)", "isotope": "87Rb", "quadrupole_coupling_size_MHz": 19.9, "highest_NQR_line_MHz": 10.0}, "Pa": {"Vzz_1e21_V_per_m2": null}, "S1": {"Vzz_1e21_V_per_m2": -0.83, "asymmetry": 0.29, "isotope": "33S", "quadrupole_coupling_size_MHz": 1.39, "highest_NQR_line_MHz": 0.707}, "S2": {"Vzz_1e21_V_per_m2": -0.69, "asymmetry": 0.16, "isotope": "33S", "quadrupole_coupling_size_MHz": 1.16, "highest_NQR_line_MHz": 0.581}}}, "ground_state": {"method": "r²SCAN+rVV10", "program": "dft", "energy_above_hull_meV_per_atom": 0, "magnetic_order": "antiferromagnetic"}, "notes_on_the_results": {"notes": ["In 10²¹ V/m², Vzz comes out as +3.01 (asymmetry 0.59) at Pa. That isn't given as a value, since the f shell may be partly filled, and this calculation can't be relied on for which of its orbitals are filled.", "The remaining notes are on the crystal's structure and ground state.", "The ground state's moments on protactinium are the spins alone, without the orbital moments that spin–orbit coupling brings. The real moments on protactinium, and their order, may be quite different, or they may vanish."]}, "run_times": {"this_property": ["r²SCAN+rVV10 single point with electric field gradients (12 atoms, 5×5×5 k-mesh, spin-polarised): 71 s on 16 vCPUs (Intel Xeon)."]}}